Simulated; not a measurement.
{"fragment": "CH", "formula": "CH", "face": "θ-CuAl₂(001)", "about": "Part of a network of reactions for the thermal atomic layer deposition of CuAl2 on itself. The slab was cut from the crystal at rev-vdW-DF2's lattice (a = 6.044, c = 4.870 Å), and is 7.1 Å thick, with its lowest 55% of atoms held and Al outermost. In rev-vdW-DF2 it had the lowest surface energy of 29 endings of 9 low-index faces that aren't polar, each in its smallest cell, at chemical potentials midway between those of the film's equilibria with its two neighbouring solids. In rev-vdW-DF2's tests of this slab with Cl, CO and an adatom, a finer k-mesh than the energies' moved an energy of adsorption by up to 0.07 eV (5.8%), a wider cell (where the site was the same) by 0.02 eV (1.8%), and more held layers by 0.10 eV (8.0%), where the percentages are of those energies' mean size. The film is taken to be this form of the crystal, though it may grow in another, or be amorphous.", "method": "Plane-wave PAW DFT. rev-vdW-DF2 made the structures and vibrations, from starts that learned potentials proposed, and r²SCAN+rVV10, optB88-vdW and RPBE are single points on those structures. optB88-vdW is close kin to rev-vdW-DF2, so their agreement shows little, and RPBE has no dispersion, so it binds large fragments too weakly. A star marks what is adsorbed. Each fragment is alone in its cell on a clean face, where a film that grows is crowded and rough. Energies are electronic, with no zero-point energy unless they say so. The slab is Al64Cu24, with its lowest 48 atoms held, in a cell of 1.46 nm² by 22.5 Å, with a dipole correction. Its k-mesh is 3×3 for structures and 3×3 for energies, which are extrapolated from a Gaussian smearing of 0.2 eV. Each energy had a search for lower electronic states. rev-vdW-DF2's also tested for a magnet, and the other methods have spin only where it found one. Free molecules and solids were relaxed in rev-vdW-DF2 too, in cells and meshes of their own, and each method has one cutoff for them and the slab. Atoms count as bonded within 1.22 times the sum of their covalent radii plus 0.1 Å, and hollows of different stacking aren't told apart. Wavenumbers are with the slab held still, so by the reduced mass the stretch of a bond to one of its atoms is too low, by up to about half where that atom is much the lighter.", "search": "The learned potential PET-MAD relaxed 32 starts, which were made by docking it at random sites. It then tried 16 changes to the lowest. Another learned potential relaxed 48 more starts. DFT relaxed 2 of the proposed structures.", "known_errors": ["Against 9 binding energies of H, O and small molecules on Ru, Rh and Ir, derived from measurements, the mean absolute error was 0.33 eV (29% of the mean size) in rev-vdW-DF2, 0.49 (43%) in r²SCAN+rVV10, 0.33 (29%) in optB88-vdW and 0.29 (25%) in RPBE. In rev-vdW-DF2, all of them were too strong. RPBE's error is mostly that of NH₃ and two alkanes, which it binds too weakly or not at all. In rev-vdW-DF2, 7 differences between them of over 0.2 eV (0.61 on average) were 25% off, and 100% had the right sign. So rev-vdW-DF2 missed our pass mark (0.2 eV and 25%, with differences under 50% off and 85% right in sign). Trends between faces are barely tested. No measured case had a halogen, a precursor or a large ligand, or was on Mo or a compound.", "A random 75 early fragments were searched again, about three times as hard and from another seed. In rev-vdW-DF2 that found a state over 0.1 eV lower (3% of a mean formation energy) in 6 of them, by at most 0.8 eV. The larger ones among them had had about 50 to 65 starts on PET-MAD, where later ones have 112."], "formation_energy_eV": {"reaction": "CH4(g) → CH* + 1.5 H2(g)", "rev-vdW-DF2": 0.74, "r²SCAN+rVV10": 0.8, "optB88-vdW": 0.63, "RPBE": 0.98, "range": "0.35 eV, 44% of their mean size (0.17 eV without RPBE)", "signs": "agree"}, "in_rev-vdW-DF2": {"bonded": "C to 3 Al", "bonds_to_the_slab_Å": {"C1–Al(s)": [1.98, 1.98, 2.02]}, "own_bonds_Å": {"C1–H2": 1.1}, "bader_charge_e": -2.06, "bader_charges_e": {"C1": -2.09, "H2": 0.03}, "work_function_eV": {"clean": 4.06, "with_it": 4.07}, "largest_move_of_a_slab_atom_Å": 0.64, "wavenumbers_cm-1": "437 489 515 668 695 3000", "poses_and_their_eV_above_it_on_the_structures_mesh": [["C to 3 Al", 0.0], ["C to 3 Al and 1 Cu", 0.91]], "structure_Å": "C1 0.00 0.00 1.27; H2 0.15 0.15 2.35; Al(s) 1.51 -0.60 0.14; Al(s) -1.29 -1.29 0.41; Al(s) -0.60 1.51 0.14"}, "run_times": ["a search for a fragment's poses with the learned potential PET-MAD (90 atoms): 96 s on 16 vCPUs (AMD EPYC).", "relaxations with a learned potential, and not DFT (90 atoms): 6 s on one shared H100.", "rev-vdW-DF2 relaxation of a slab, 3 runs (88 to 90 atoms): 45 to 90 s each on 16 vCPUs (AMD EPYC).", "rev-vdW-DF2 single point on a slab, with a search for lower electronic states, 3 runs (88 to 90 atoms): 23 to 222 s each on 16 vCPUs (AMD EPYC).", "r²SCAN+rVV10 single point on a slab, with a search for lower electronic states, 2 runs (88 to 90 atoms): 96 to 104 s each on 16 vCPUs (AMD EPYC).", "optB88-vdW single point on a slab, with a search for lower electronic states, 2 runs (88 to 90 atoms): 29 to 38 s each on 16 vCPUs (AMD EPYC).", "RPBE single point on a slab, with a search for lower electronic states, 2 runs (88 to 90 atoms): 28 to 53 s each on 16 vCPUs (AMD EPYC).", "rev-vdW-DF2 force constants of an adsorbate by finite differences in the DFT code (90 atoms): 225 s on 16 vCPUs (AMD EPYC)."]}